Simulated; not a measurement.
{"formula": "Ag6AuBi", "space_group": "P-6m2", "property": "plasma frequency and Fermi velocity", "method": {"name": "r²SCAN", "program": "The DFT code and BoltzTraP2 26.3.1", "known_error": "In our tests on 28 metals, its plasma frequencies missed the measured ones by 13% in the median and were mostly too high, most of all in the magnets Fe and FeSn, at 1.7 and 2.6 times the measured."}, "notes": ["BoltzTraP2 interpolated the bands from 270 irreducible k-points. The sums over the Fermi surface are at 300 K, without spin–orbit coupling. The plasma frequency is Drude's, unscreened. All electrons are taken to have one mean free path λ, which isn't calculated. Correlations that make electrons heavier are left out."], "values": {"plasma_frequency_eV": 5.32, "rms_fermi_velocity_1e5_m_per_s": 9.33, "resistivity_times_mean_free_path_1e-16_ohm_m2": 17.0, "lowest_plasma_frequency_eV": 5.1, "highest_plasma_frequency_eV": 5.74, "resistivity_times_mean_free_path_along_best_axis_1e-16_ohm_m2": 14.8, "resistivity_times_mean_free_path_along_worst_axis_1e-16_ohm_m2": 18.3}, "structure": {"cell": {"a": 6.001, "c": 4.834}, "sites": [["Ag", "3j", 0.5081, 0.4919, 0], ["Ag", "3k", 0.8347, 0.1653, 0.5], ["Au", "1a", 0, 0, 0], ["Bi", "1d", "1/3", "2/3", 0.5]], "relaxed_in": "r²SCAN", "starting_structure": "a calculated one from the Alexandria database"}, "ground_state": {"method": "r²SCAN", "program": "dft", "energy_above_hull_meV_per_atom": 66, "magnetic_order": "none"}, "notes_on_the_results": {"notes": ["The plasma frequency is 5.10 eV in the ab plane and 5.74 along c, with a root mean square of 5.32. On their own k-mesh, these sums have 0.23 states per eV and atom at the Fermi level.", "The resistivity times λ is 18.3 × 10⁻¹⁶ Ω m² in the ab plane and 14.8 along c, with a harmonic mean of 17.0."]}, "run_times": {"this_property": ["r²SCAN single point with band energies, 2 runs (8 atoms, 392 k-points): 21 s (bands at 60 k-points) and 28 s (bands at 128 k-points) on 4 vCPUs (Intel Xeon).", "r²SCAN single point with band energies, 3 runs (8 atoms, 392 k-points): from 14 s (bands at 320 k-points) to 19 s (bands at 270 k-points) on 16 vCPUs, summing to 50 s.", "BoltzTraP2, band interpolation and Boltzmann transport, 3 runs (8 atoms, 4 bands): from 9 s (60 irreducible k-points) to 10 s (128 irreducible k-points) on 4 vCPUs (AMD EPYC), summing to 28 s.", "Together these used 18 vCPU-minutes."]}}